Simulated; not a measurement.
{"formula": "Na2Pb3ThS6", "space_group": "C2/m", "property": "refractive index and optical absorption", "method": {"name": "r²SCAN with spin–orbit coupling, by independent particles, with the shift that would give HSE06's gap without the coupling, and without excitons, local fields or phonons", "program": "dft", "known_error": "In our tests it missed 15 measured gaps of compounds of Tl, Pb or Bi by 0.4 eV on average, mostly too low, and eight refractive indices were 4% too high."}, "notes": ["Each transition is smeared by 0.1 eV, which limits how well an onset is placed.", "The remaining notes are on the crystal's structure and ground state.", "The gap in r²SCAN+rVV10 is typically 20 to 30% too narrow, by our tests.", "With spin–orbit coupling a gap in r²SCAN+rVV10 is usually too narrow, so it needn't be nearer the real one than the gap without."], "values": {"refractive_index_at_long_wavelengths": 2.77, "electronic_permittivity": 7.68, "refractive_index_at_589_nm": 3.1, "refractive_index_at_589_nm_by_polarisation": {"along b": 3.04, "at 3° from a": 3.05, "nearly perpendicular to the ab plane": 3.2}, "birefringence_at_long_wavelengths": 0.116, "birefringence_at_589_nm": 0.162, "abbe_number": null, "onset_of_direct_absorption_at_1_per_μm_eV": 2.45, "onset_above_band_gap_eV": 0.21, "onset_of_direct_absorption_at_10_per_μm_eV": 2.92, "direct_absorption_at_589_nm_per_μm": 0, "efficiency_of_an_ideal_solar_cell_0.5_μm_thick_by_direct_absorption_percent": 12.9}, "structure": {"cell": {"a": 7.135, "b": 12.322, "c": 7.242, "beta": 108.69}, "sites": [["Na", "4g", 0, 0.167, 0], ["Pb", "2c", 0, 0, 0.5], ["Pb", "4h", 0, 0.3323, 0.5], ["Th", "2b", 0, 0.5, 0], ["S", "4i", 0.2652, 0, 0.2466], ["S", "8j", 0.238, 0.3416, 0.234]], "relaxed_in": "r²SCAN+rVV10", "starting_structure": "a calculated one from the Alexandria database"}, "ground_state": {"method": "r²SCAN+rVV10", "program": "dft", "energy_above_hull_meV_per_atom": 8, "magnetic_order": "none"}, "notes_on_the_results": {"notes": ["Every transition is moved up by 0.24 eV, which without the coupling would make the least direct gap 2.66 eV, as in HSE06. The coupling narrows r²SCAN's least direct gap by 0.42 eV, to 2.00 eV, which the shift makes 2.24 eV. It narrows r²SCAN's band gap by 0.42 eV, and the same change turns the 2.66 eV in HSE06 into 2.24 eV.", "Some polarisation reaches 1 per μm at 2.38 eV, and at 2.57 eV all of them do, a spread of 0.19 eV. The first polarisation lies nearly perpendicular to the ab plane and the last along b, 90° apart.", "Up to 9 eV, the mean ε₂, smoothed by 0.1 eV, has a peak of 13 at 4.5 eV.", "The mean index rises by 0.3423 from 656 to 486 nm, for an Abbe number of 6.1, which doesn't count, since the crystal absorbs at or near those wavelengths.", "Sunlight (AM1.5G) offers 9.9 mA/cm² above the band gap of 2.24 eV, of which a film 500 nm thick on a mirror, with no reflection at its front, absorbs 7.3. With only the radiative loss of a perfect absorber with that gap, a film's efficiency would be 12.9%.", "Without the coupling, by the same functional and shift, absorption would reach 1 per μm at 3.11 eV, which is 0.45 eV above its band gap of 2.66 eV; the spread between polarisations would be 0.39 eV; the index at 589 nm would be 2.93; a film's efficiency would be 4.9%."]}, "run_times": {"this_property": ["r²SCAN single point, 2 runs (12 atoms): 7 s (32 k-points) and 19 s (135 k-points) on 4 vCPUs (AMD EPYC).", "r²SCAN single point with band energies (12 atoms, 32 k-points, bands at 79 k-points): 7 s on 16 vCPUs (AMD EPYC).", "r²SCAN single point with band energies (12 atoms, 32 k-points, bands at 14 k-points): 8 s on 4 vCPUs (AMD EPYC).", "HSE06 single point with band energies (12 atoms, 36 k-points, bands at 5 k-points): 21 s on 16 vCPUs (AMD EPYC).", "r²SCAN+SOC single point with band energies (12 atoms, 32 k-points, with a search for the band edges over many further k-points): 16 s on 16 vCPUs (AMD EPYC).", "r²SCAN+SOC single point with independent-particle optics (12 atoms, 36 k-points, 972-point k-mesh for the optics, 244 bands): 5.0 min on 16 vCPUs (AMD EPYC).", "r²SCAN single point with independent-particle optics (12 atoms, 36 k-points, 972-point k-mesh for the optics, 122 bands): 38 s on 16 vCPUs (AMD EPYC).", "r²SCAN single point with independent-particle optics (12 atoms, 63 k-points, 122 bands, k·p interpolation between the k-points): 76 s on 4 vCPUs (AMD EPYC).", "Together these used 1.8 vCPU-hours."]}}